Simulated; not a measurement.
{"formula": "ZrIn2", "space_group": "Pnma", "property": "electric field gradients and quadrupole couplings", "method": {"name": "r²SCAN", "program": "dft", "known_error": "In our tests on 74 crystals, 83 quadrupole couplings of various elements lay typically 10% from the measured ones, and within 25% four times in five, though small ones can be far off."}, "notes": ["The gradients are for atoms at rest. Vzz is the tensor's principal value of largest size. A coupling is the size of eQVzz/h, for the isotope's tabulated quadrupole moment Q (Stone, IAEA, INDC(NDS)-0833, 2021). A site's number counts its element's sites in the structure's order.", "Spin–orbit coupling is left out, which can move the gradients at and beside In. In our tests it moved some heavy elements' by next to nothing, and Bi's in Bi₂Se₃ by over half."], "caution": "Some of these results are doubtful; see the notes after them.", "values": {"sites": {"Zr": {"Vzz_1e21_V_per_m2": -2.36, "asymmetry": 0.98, "isotope": "91Zr", "quadrupole_coupling_size_MHz": 10.1, "highest_NQR_line_MHz": 2.67}, "In1": {"Vzz_1e21_V_per_m2": -11.6, "asymmetry": 0.05, "Vzz_axis": "towards a neighbouring Zr", "isotope": "115In", "quadrupole_coupling_size_MHz": 216, "highest_NQR_line_MHz": 35.9}, "In2": {"Vzz_1e21_V_per_m2": 16.8, "asymmetry": 0.17, "Vzz_axis": "at 82° to its shortest bond (to Zr)", "isotope": "115In", "quadrupole_coupling_size_MHz": 314, "highest_NQR_line_MHz": 52.3}}}, "structure": {"cell": {"a": 6.232, "b": 4.274, "c": 10.076}, "sites": [["Zr", "4c", 0.1165, 0.25, 0.1036], ["In", "4c", 0.1234, 0.25, 0.4333], ["In", "4c", 0.1541, 0.25, 0.77]], "relaxed_in": "r²SCAN", "starting_structure": "a calculated one from the Alexandria database"}, "ground_state": {"method": "r²SCAN", "program": "dft", "energy_above_hull_meV_per_atom": 11, "magnetic_order": "none"}, "notes_on_the_results": {"notes": ["By Löwdin's projections, In1's p orbital along the axis of Vzz holds 0.86 electrons, and the two across it 0.68 each on average; In2's p orbital along the axis of Vzz holds 0.56 electrons, and the two across it 0.79 each on average. These counts move charge from anions to cations, so they compare only between sites with like neighbours, and to about 0.03 electron. In our tests such counts followed large changes of a gradient, but not always those of about 10%.", "At Zr, a coarser mesh of k-points may change the gradient by up to a quarter, or by 0.04 × 10²¹ V/m² where it is small.", "Where the asymmetry is near 1, Vzz's sign and axis say little.", "The remaining notes are on the crystal's structure and ground state.", "The crystal lies 11 meV per atom above another structure of this formula, one from the Materials Project in space group I4_1/amd."]}, "run_times": {"this_property": ["r²SCAN single point with electric field gradients (12 atoms, 720 k-points): 40 s on 16 vCPUs (Intel Xeon).", "r²SCAN single point with electric field gradients (12 atoms, 324 k-points): 36 s on 4 vCPUs (Intel Xeon).", "r²SCAN single point (12 atoms, 324 k-points): 68 s on 4 vCPUs (Intel Xeon).", "Together these used 18 vCPU-minutes."]}}